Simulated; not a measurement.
{"material": "amorphous Fe₇₆Si₁₃B₉Zr₂", "nominal_atomic_percent": {"B": 9.0, "Fe": 76.0, "Si": 13.0, "Zr": 2.0}, "how_its_cells_were_made": "The learned potential PET-OMat-S 1.0 cooled 4 melts of about 100 atoms (starting temperature 2500 to 2700 K) at 69 to 75 K/ps, with its pressure corrected to DFT's, to 45% of their starting temperature, and then to 300 K in a few ps. VASP, in r²SCAN at one k-point, with collinear spin from a ferromagnetic start, then relaxed each glass's atoms and volume at 0 K. So fast a quench leaves more disorder than a real glass has, and the composition may really crystallise or unmix.", "cell": "Number 2 of 4. One cell's values scatter about the glass's.", "atoms_in_the_cell": {"B": 10, "Fe": 77, "Si": 13, "Zr": 2}, "structure": {"method": "A learned potential's quench, relaxed in r²SCAN by VASP.", "cubic_cell_side_angstrom": 10.525, "positions_angstrom": {"B": [[8.14, 9.15, 4.97], [5.26, 4.03, 6.94], [4.73, 5.66, 4.18], [0.57, 8.16, 7.59], [8.03, 1.47, 3.72], [8.57, 3.05, 5.93], [1.95, 5.35, 1.61], [8.14, 4.74, 2.13], [2.1, 2.68, 9.81], [4.82, 1.11, 4.77]], "Fe": [[5.65, 3.4, 10.38], [3.66, 1.49, 10.22], [7.79, 7.28, 9.91], [1.63, 2.94, 5.36], [4.94, 0.08, 6.59], [9.9, 9.26, 6.07], [5.53, 6.05, 5.99], [3.76, 5.39, 0.48], [3.58, 2.52, 3.65], [9.37, 10.31, 3.59], [3.04, 3.35, 1.26], [9.2, 0.4, 8.15], [1.14, 1.91, 1.11], [6.49, 2.15, 6.07], [7.91, 3.15, 7.96], [8.09, 1.87, 10.03], [7.16, 8.63, 3.14], [0.26, 7.21, 5.55], [9.96, 4.81, 6.43], [1.58, 4.1, 7.72], [0.82, 10.23, 8.21], [0.17, 6.43, 8.77], [8.78, 8.78, 1.33], [2.78, 0.73, 5.14], [8.39, 5.76, 8.06], [8.2, 7.12, 5.76], [3.95, 2.49, 6.3], [8.99, 8.12, 7.92], [7.91, 3.6, 3.91], [6.0, 8.21, 5.19], [3.64, 3.82, 8.97], [5.43, 3.86, 4.76], [9.91, 2.43, 4.54], [0.22, 2.02, 9.36], [0.57, 9.06, 1.81], [7.52, 6.69, 1.77], [6.97, 5.92, 3.93], [2.3, 1.66, 7.87], [9.7, 3.47, 0.79], [10.18, 2.47, 7.11], [0.77, 3.9, 2.73], [7.37, 2.79, 1.59], [5.14, 10.18, 2.54], [2.17, 7.44, 0.68], [5.17, 2.15, 8.38], [4.07, 9.43, 4.58], [3.18, 7.13, 4.95], [6.64, 0.04, 4.54], [7.95, 9.78, 9.79], [5.6, 4.43, 2.33], [1.2, 9.36, 4.22], [4.1, 5.95, 7.78], [9.86, 0.32, 0.39], [1.79, 10.33, 10.39], [2.13, 9.15, 6.43], [6.09, 2.04, 3.51], [1.92, 6.56, 6.98], [6.11, 4.99, 8.59], [4.59, 7.37, 9.71], [10.41, 8.59, 9.9], [1.23, 4.39, 10.43], [7.92, 4.72, 10.5], [8.54, 0.85, 5.8], [7.37, 4.66, 6.09], [7.29, 9.45, 6.87], [3.06, 4.89, 3.31], [3.98, 9.39, 0.38], [5.88, 0.63, 10.44], [5.8, 9.28, 8.87], [1.42, 6.88, 3.05], [7.51, 0.37, 1.84], [9.5, 5.46, 3.86], [4.32, 8.27, 7.08], [2.94, 0.7, 2.04], [2.31, 8.25, 8.86], [9.5, 7.9, 3.6], [3.43, 4.71, 5.76]], "Si": [[0.59, 0.7, 5.91], [6.34, 8.83, 0.77], [1.29, 5.26, 4.89], [2.39, 5.96, 9.26], [2.82, 8.92, 2.57], [3.55, 10.25, 8.55], [9.52, 1.81, 2.31], [6.51, 7.31, 7.73], [9.85, 4.18, 8.98], [5.97, 5.82, 0.32], [6.93, 0.8, 8.13], [1.18, 1.3, 3.47], [4.98, 2.01, 1.62]], "Zr": [[10.07, 6.27, 1.09], [4.78, 7.24, 2.39]]}}, "density": {"method": "The volume that VASP's r²SCAN gave after the learned potential's quench.", "known_error": "Against 31 measured amorphous metals it was 3% high on average, and its root-mean-square error in a change was 9%.", "g_per_cm3": 7.06}}